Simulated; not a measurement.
{"formula": "Li2ScHfPd2In2", "space_group": "P-4m2", "property": "orbital make-up of the electronic states", "method": {"name": "r²SCAN, with Löwdin's projections of the states", "program": "our DFT code", "known_error": "In our tests on 61 crystals, our DFT code and VASP agreed within 0.05 eV on a centre and 1 point on a share nine times in ten, but another choice of orbitals often changes a share by 10 to 60% of itself, and typically moves a centre by 0.1 eV, or by 0.3 for an early metal's d and 0.7 for a metal's p."}, "notes": ["Our DFT code projects the states on free atoms' orbitals, made orthogonal by Löwdin's method, and our own script averages over energy, so counts and shares are approximate.", "A shell's centre is the mean energy of the middle 80% of its filled states, over all its element's atoms, and its marks are the means around their 10% and 90% points. Its count includes its share of the bonds, so a formally empty shell has one too.", "Energies are from the Fermi level, and states are counted down to −12 eV, or −17 for Sc 3d, Hf 5d, In 5s and In 5p. A shell may have gaps between its marks, so its centre is a mean and needn't be a level. Weight in a distant band can pull a mark far out, and the centre too.", "Densities of states are of both spins, and are converged to about 5%, except beside narrow peaks and in dips. Those at the Fermi level are averaged over about 0.1 eV, so beside a steep edge they take in its tail.", "The rest of the states lies in shells that aren't named, such as most elements' outer s, or in no orbital, as between the atoms. Most metals' empty p shells aren't projected on, so their neighbours' counts and shares take in part of that weight.", "The d shell of Sc is wide enough to take in part of the neighbours' states, so its weight in the filled states and at the Fermi level can be too high.", "These states are calculated without spin–orbit coupling, which would split Hf 5d and In 5p."], "structure": {"cell": {"a": 4.607, "c": 6.488}, "sites": [["Li", "2g", 0, 0.5, 0.2469], ["Sc", "1a", 0, 0, 0], ["Hf", "1c", 0.5, 0.5, 0.5], ["Pd", "2g", 0, 0.5, 0.7426], ["In", "1b", 0.5, 0.5, 0], ["In", "1d", 0, 0, 0.5]], "relaxed_in": "r²SCAN", "starting_structure": "a calculated one from the Open Quantum Materials Database"}, "values": {"filled_shells": {"Sc 3d": {"electrons_per_atom": 1.8, "centre_eV": -1.54, "lower_mark_eV": -4.6, "upper_mark_eV": -0.1}, "Hf 5d": {"electrons_per_atom": 3.0, "centre_eV": -1.91, "lower_mark_eV": -5.0, "upper_mark_eV": -0.2}, "Pd 4d": {"electrons_per_atom": 9.2, "centre_eV": -3.42, "lower_mark_eV": -4.2, "upper_mark_eV": -2.4}, "In 5s": {"electrons_per_atom": 1.2, "centre_eV": -5.91, "lower_mark_eV": -7.3, "upper_mark_eV": -2.2}, "In 5p": {"electrons_per_atom": 2.8, "centre_eV": -2.07, "lower_mark_eV": -4.4, "upper_mark_eV": -0.3}}, "states_at_the_fermi_level_per_eV_per_atom": 0.47, "mean_states_per_eV_per_atom_in_ranges_from_the_fermi_level": {"−1.5 to 0 eV": 0.58, "−0.3 to 0 eV": 0.63, "0 to 0.3 eV": 0.4, "0 to 1.5 eV": 0.2}, "shares_at_the_fermi_level_percent": {"Sc 3d": 33, "Hf 5d": 28, "In 5p": 24, "Pd 4d": 7, "In 5s": 1, "the rest": 7}, "states_at_the_fermi_level_per_eV_per_atom_of_its_element": {"Sc 3d": 1.25, "Hf 5d": 1.06, "Pd 4d": 0.14, "In 5s": 0.01, "In 5p": 0.45}}, "ground_state": {"method": "r²SCAN", "program": "our DFT code", "energy_above_hull_meV_per_atom": 0, "magnetic_order": "none"}, "notes_on_the_results": {"notes": ["Within 1.5 eV of the Fermi level the density of states, per eV and atom and averaged over about 0.1 eV, is highest (0.94) at −0.55 eV. It stays above half of that from −0.83 to −0.03 eV. Unaveraged, it is under 0.002, as in a gap or a very light band, from about +0.38 to +0.88 eV."]}, "run_times": {"this_property": ["Our DFT code, r²SCAN single point with density of states (8 atoms, 384 k-points, 1,960-point k-mesh for the density of states): 2.2 min on 4 vCPUs (Intel Xeon)."]}}